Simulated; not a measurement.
{"formula": "Na3AlP3O9N", "space_group": "P2_13", "property": "electric field gradients and quadrupole couplings", "method": {"name": "r²SCAN", "program": "dft", "known_error": "In our tests on 74 crystals, 83 quadrupole couplings of various elements lay typically 10% from the measured ones, and within 25% four times in five, though small ones can be far off."}, "notes": ["The gradients are for atoms at rest. Vzz is the tensor's principal value of largest size. A coupling is the size of eQVzz/h, for the isotope's tabulated quadrupole moment Q (Stone, IAEA, INDC(NDS)-0833, 2021). A site's number counts its element's sites in the structure's order.", "The remaining notes are on the crystal's structure and ground state.", "The gap in r²SCAN is typically 20 to 30% too narrow, by our tests."], "structure": {"cell": {"a": 9.279}, "sites": [["Na", "4a", 0.0102, 0.0102, 0.0102], ["Na", "4a", 0.3917, 0.3917, 0.3917], ["Na", "4a", 0.7992, 0.7992, 0.7992], ["Al", "4a", 0.5813, 0.5813, 0.5813], ["P", "12b", 0.0784, 0.2406, 0.3293], ["O", "12b", 0.0019, 0.1011, 0.3714], ["O", "12b", 0.0315, 0.8457, 0.2349], ["O", "12b", 0.0511, 0.8375, 0.8099], ["N", "4a", 0.1924, 0.1924, 0.1924]], "relaxed_in": "r²SCAN", "starting_structure": "a measured one from the Crystallography Open Database"}, "values": {"sites": {"Na1": {"Vzz_1e21_V_per_m2": -0.35, "asymmetry": 0.0, "isotope": "23Na", "quadrupole_coupling_size_MHz": 0.873, "highest_NQR_line_MHz": 0.436}, "Na2": {"Vzz_1e21_V_per_m2": -0.7, "asymmetry": 0.0, "isotope": "23Na", "quadrupole_coupling_size_MHz": 1.76, "highest_NQR_line_MHz": 0.88}, "Na3": {"Vzz_1e21_V_per_m2": -0.65, "asymmetry": 0.0, "isotope": "23Na", "quadrupole_coupling_size_MHz": 1.63, "highest_NQR_line_MHz": 0.817}, "Al": {"Vzz_1e21_V_per_m2": -0.087, "asymmetry": 0.0, "Vzz_axis": "along ⟨111⟩", "isotope": "27Al", "quadrupole_coupling_size_MHz": 0.31, "highest_NQR_line_MHz": 0.093}, "P": {"Vzz_1e21_V_per_m2": 4.2, "asymmetry": 0.66}, "O1": {"Vzz_1e21_V_per_m2": 8.91, "asymmetry": 0.45, "isotope": "17O", "quadrupole_coupling_size_MHz": 5.51, "highest_NQR_line_MHz": 1.59}, "O2": {"Vzz_1e21_V_per_m2": 9.28, "asymmetry": 0.47, "isotope": "17O", "quadrupole_coupling_size_MHz": 5.74, "highest_NQR_line_MHz": 1.66}, "O3": {"Vzz_1e21_V_per_m2": 7.81, "asymmetry": 0.11, "isotope": "17O", "quadrupole_coupling_size_MHz": 4.83, "highest_NQR_line_MHz": 1.45}, "N": {"Vzz_1e21_V_per_m2": -7.23, "asymmetry": 0.0, "isotope": "14N", "quadrupole_coupling_size_MHz": 3.57, "highest_NQR_line_MHz": 2.68}}}, "ground_state": {"method": "r²SCAN", "program": "dft", "energy_above_hull_meV_per_atom": 0, "magnetic_order": "none"}, "notes_on_the_results": {"notes": ["Among the atoms of Al, Vzz lies along 4 different directions.", "By Löwdin's projections, Al's p orbital along the axis of Vzz holds 0.44 electrons, and the two across it 0.41 each on average. These counts move charge from anions to cations, so they compare only between sites with like neighbours, and to about 0.03 electron. In our tests an imbalance of under 0.2 electron followed the gradient poorly."]}, "run_times": {"this_property": ["r²SCAN single point with electric field gradients (68 atoms, 54 k-points): 19 s on 16 vCPUs (AMD EPYC).", "r²SCAN single point (68 atoms, 54 k-points): 39 s on 16 vCPUs (AMD EPYC).", "Together these used 15 vCPU-minutes."]}}